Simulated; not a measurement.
{"formula": "CsHgAsS3", "space_group": "P2_1/c", "property": "relaxed structure and formation energy", "method": {"name": "r²SCAN+rVV10", "program": "dft"}, "notes": ["A learned potential took the relaxation's first steps, and DFT finished it. No distortion of lower symmetry was looked for, except any that an order of spins or orbitals brings, so the crystal may be unstable against one.", "The values with spin–orbit coupling rest on a further run, with no atom moved. All the others leave it out.", "The hull is built from a list of measured and predicted phases of these elements, in the same method. Most of those were relaxed by a learned potential and then loosely by DFT, which in a few left the potential's cell as it was.", "A label such as S1 counts that element's sites, in the structure's order.", "Our list of phases has no other structure of this formula, so none was compared.", "The gap in r²SCAN+rVV10 is typically 20 to 30% too narrow, by our tests."], "values": {"formation_energy_eV_per_atom": -0.638, "energy_above_hull_meV_per_atom": 0, "cohesive_energy_eV_per_atom": 2.94, "band_gap_eV": 2.23, "gap_is_direct": false, "least_direct_gap_eV": 2.27, "density_g_per_cm3": 4.77, "volume_Å3_per_atom": 29.27, "magnetic_order": "none", "formation_energy_with_spin_orbit_eV_per_atom": -0.643, "band_gap_with_spin_orbit_eV": 2.22, "least_direct_gap_with_spin_orbit_eV": 2.27, "dimensions_of_bonding": 3, "is_polar": false, "nearest_neighbours_Å": {"As–S": 2.22, "Hg–S": 2.49, "Cs–S": 3.51}, "neighbours": {"Cs": "8 S at 3.51 to 3.84 Å and 1 As at 3.76 Å [1 more As at 4.03 Å]", "Hg": "4 S at 2.49 to 2.77 Å [HgS₄, with angles of 90 to 132°]", "As": "3 S (1 at 2.22, 1 at 2.25 and 1 at 2.30 Å) and 1 Cs at 3.76 Å", "S1": "1 As at 2.22 Å, 1 Hg at 2.58 Å (As–S–Hg 91°) and 3 Cs (1 at 3.65, 1 at 3.66 and 1 at 3.76 Å)", "S2": "1 As at 2.25 Å, 1 Hg at 2.49 Å (As–S–Hg 97°) and 3 Cs (1 at 3.51, 1 at 3.66 and 1 at 3.84 Å)", "S3": "1 As at 2.30 Å, 2 Hg at 2.50 and 2.77 Å and 2 Cs at 3.67 and 3.68 Å"}, "lowest_mixture_of_other_formulas": [{"formula": "CsAsS2", "space_group": "P2_1/c", "share_of_atoms": 0.667, "formation_energy_eV_per_atom": -0.822, "structure_is_by_analogy": true}, {"formula": "HgS", "space_group": "P3_221", "share_of_atoms": 0.333, "formation_energy_eV_per_atom": -0.242, "structure_is_from": "the Materials Project"}], "energy_above_that_mixture_meV_per_atom": -10}, "measured": ["Measured at an unlisted temperature: a = 10.090 Å, b = 6.651 Å, c = 13.905 Å and β = 131.63° (Tian et al., RSC Advances, 2020; COD 7241292). The relaxed volume is 0.7% larger. In the measured cell, the relaxed fractional coordinates put every atom within 0.07 Å of its measured place.", "Measured: volume 29.06 Å³/atom (296 K, diffraction)."], "structure": {"cell": {"a": 10.092, "b": 6.66, "c": 13.971, "beta": 131.58}, "sites": [["Cs", "4e", 0.1157, 0.2128, 0.181], ["Hg", "4e", 0.4843, 0.1523, 0.1371], ["As", "4e", 0.3997, 0.6422, 0.0332], ["S", "4e", 0.2188, 0.1105, 0.4809], ["S", "4e", 0.2558, 0.6972, 0.346], ["S", "4e", 0.3357, 0.6543, 0.6306]], "relaxed_in": "r²SCAN+rVV10", "before_relaxation": {"source": "a measured one from the Crystallography Open Database", "space_group": "P2_1/c", "cell": {"a": 10.09, "b": 6.651, "c": 13.905, "beta": 131.63}, "sites": [["Cs", "4e", 0.1113, 0.2106, 0.1796], ["Hg", "4e", 0.48, 0.1615, 0.1353], ["As", "4e", 0.4039, 0.6498, 0.0361], ["S", "4e", 0.2228, 0.102, 0.4827], ["S", "4e", 0.2609, 0.6897, 0.349], ["S", "4e", 0.3389, 0.6477, 0.6321]]}}, "notes_on_the_results": {"notes": ["Through its 4 S, Hg shares corners with 2 Hg (Hg–S–Hg 115°) and 4 As. Through its 3 S, As shares corners with 4 Hg. That count leaves out Cs.", "The formation energy is relative to bcc Cs, solid Hg, grey As and orthorhombic S₈.", "No moments survive from a start with parallel spins.", "The band gap is indirect, from a point near k = (0, 0.25, 0) to Γ. At their nearest, the two edges' k-points lie 0.24 Å⁻¹ apart. The least direct gap lies at Γ. Here k is in the reciprocal axes of the conventional cell."], "on_the_method": {"known_error": "On compounds with a large volume per atom in our tests, it missed measured formation enthalpies by 0.06 eV per atom and volumes by 1.7% on average. Its competing phases and elements may have used any of our builds. Put on one zero, their energies agreed within 0.13 meV per atom in nine of ten, but about one magnetic run in fifty ended in another state."}}, "run_times": {"relaxation_and_ground_state": ["The learned potential PET-MAD, first guess at the structure, which DFT may not use (24 atoms): 14 s on 4 vCPUs (Intel Xeon).", "r²SCAN+rVV10 single point, 2 runs (24 atoms): 13 s (18 k-points, spin-polarised) and 17 s (54 k-points) on 16 vCPUs (AMD EPYC).", "r²SCAN+rVV10 single point (24 atoms, 12 k-points): 15 s on 4 vCPUs (AMD EPYC).", "r²SCAN+rVV10 relaxation (24 atoms, 18 k-points, 7 steps): 11 s on 16 vCPUs (AMD EPYC).", "r²SCAN+rVV10 single point with band energies, 2 runs (24 atoms, 18 k-points): 13 s (bands at 20 k-points) and 26 s (bands at 59 k-points) on 16 vCPUs (AMD EPYC).", "r²SCAN+rVV10+SOC single point with band energies (24 atoms, 12 k-points, bands at 14 k-points): 31 s on 16 vCPUs (AMD EPYC).", "Together these used 32 vCPU-minutes."]}}